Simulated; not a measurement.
{"formula": "Sc3Hf2ZrN6", "space_group": "C2/m", "property": "electric field gradients and quadrupole couplings", "method": {"name": "r²SCAN", "program": "dft", "known_error": "In our tests on 74 crystals, 83 quadrupole couplings of various elements lay typically 10% from the measured ones, and within 25% four times in five, though small ones can be far off."}, "notes": ["The gradients are for atoms at rest. Vzz is the tensor's principal value of largest size. A coupling is the size of eQVzz/h, for the isotope's tabulated quadrupole moment Q (Stone, IAEA, INDC(NDS)-0833, 2021). A site's number counts its element's sites in the structure's order.", "Spin–orbit coupling is left out, which can move the gradients at and beside Hf. In our tests it moved some heavy elements' by next to nothing, and Bi's in Bi₂Se₃ by over half."], "caution": "Some of these results are doubtful; see the notes after them.", "structure": {"cell": {"a": 5.537, "b": 9.59, "c": 5.536, "beta": 109.46}, "sites": [["Sc", "2a", 0, 0, 0], ["Sc", "4g", 0, 0.3334, 0], ["Hf", "4h", 0, 0.167, 0.5], ["Zr", "2d", 0, 0.5, 0.5], ["N", "4i", 0.2448, 0, 0.747], ["N", "8j", 0.249, 0.1688, 0.2534]], "relaxed_in": "r²SCAN", "starting_structure": "a calculated one from the Alexandria database"}, "values": {"sites": {"Sc1": {"Vzz_1e21_V_per_m2": -0.83, "asymmetry": 0.37, "Vzz_axis": "towards a neighbouring N", "isotope": "45Sc", "quadrupole_coupling_size_MHz": 4.41, "highest_NQR_line_MHz": 0.931}, "Sc2": {"Vzz_1e21_V_per_m2": 0.41, "asymmetry": 0.11, "Vzz_axis": "towards a neighbouring N", "isotope": "45Sc", "quadrupole_coupling_size_MHz": 2.18, "highest_NQR_line_MHz": 0.466}, "Hf": {"Vzz_1e21_V_per_m2": -0.54, "asymmetry": 0.64, "isotope": "177Hf", "quadrupole_coupling_size_MHz": 44.2, "highest_NQR_line_MHz": 9.06}, "Zr": {"Vzz_1e21_V_per_m2": 0.37, "asymmetry": 0.13, "isotope": "91Zr", "quadrupole_coupling_size_MHz": 1.56, "highest_NQR_line_MHz": 0.465}, "N1": {"Vzz_1e21_V_per_m2": -0.17, "asymmetry": 0.83, "isotope": "14N", "quadrupole_coupling_size_MHz": 0.085, "highest_NQR_line_MHz": 0.082}, "N2": {"Vzz_1e21_V_per_m2": -0.15, "asymmetry": 0.56, "isotope": "14N", "quadrupole_coupling_size_MHz": 0.076, "highest_NQR_line_MHz": 0.068}}}, "ground_state": {"method": "r²SCAN", "program": "dft", "energy_above_hull_meV_per_atom": 9, "magnetic_order": "none"}, "notes_on_the_results": {"notes": ["At Hf, Zr, N1 and N2, a coarser mesh of k-points may change the gradient by up to a quarter, or by 0.04 × 10²¹ V/m² where it is small.", "Where the asymmetry is near 1, Vzz's sign and axis say little."]}, "run_times": {"this_property": ["r²SCAN single point with electric field gradients, 2 runs (12 atoms): 13 s (9×9×9 k-mesh) and 23 s (1,584 k-points) on 16 vCPUs (AMD EPYC)."]}}